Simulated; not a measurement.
{"formula": "WMoTe2Se2", "space_group": "P3m1", "property": "lattice thermal conductivity", "of": {"temperature_K": 300}, "method": {"name": "the phonons' Boltzmann equation with three-phonon, four-phonon and isotope scattering, and wave-like tunnelling between branches, on forces from r²SCAN+rVV10", "program": "The DFT code, phono3py 4.13 and FourPhonon 1.3, with our own scripts for the force constants", "known_error": "In our test of r²SCAN+rVV10 near 300 K on 14 crystals of layers or chains, and none of molecules, it was typically a factor of 1.4 from the measured value, and mostly too high."}, "notes": ["W and Mo are ordered here on sites with like surroundings, over which a real sample may mix them at random. The conductivity is the ordered model's. Scattering by disorder is left out, so the disordered alloy's may be several times lower, above all where it mixes unlike masses.", "The conductivity is a mean over directions, for the perfect lattice as it is at 0 K, whether or not that survives to this temperature.", "The force constants were fitted to the forces in 186 randomly displaced supercells, with Born charges found by perturbation theory with r²SCAN.", "Across weak bonds the value is the least sure: in three layered crystals, other random supercells moved it by 11 to 24%, and the ratio of the best direction to the worst by up to 37%.", "The strongest bonds set the cubic forces' share, which says little of a loosely held atom.", "The carriers' medians are weighted by the heat that each mode carries, and that of the free path needn't be the product of the other two. These medians follow whichever modes still carry the heat, so more scattering can raise them.", "The carriers' speed along a direction is only its part that way, and the figures that name no direction are of the mean.", "Branches are counted from the lowest at each wavevector.", "The phonons' mesh has 2,205 wavevectors, and a listed mode's share of the heat is that of all its equivalent wavevectors together. The modes nearest Γ also stand for the longer waves that the mesh misses, so their shares, and those of the lowest frequencies, depend on the mesh.", "The grains' walls are taken to scatter every phonon. The values by axis within one grain include tunnelling.", "An element's sites are numbered in the order in which the structure lists them.", "Wavevectors q are in the reciprocal axes of the conventional cell.", "The values leave out spin–orbit coupling.", "The remaining notes are on the crystal's structure and ground state.", "Without spin–orbit coupling, a narrow gap in r²SCAN+rVV10 of a compound of Sb, Te, Hg or Tl can be too wide as well as too narrow."], "caution": "The crystal's structure or ground state is in some doubt; see the notes after the results.", "structure": {"cell": {"a": 3.419, "c": 13.681}, "sites": [["W", "1a", 0, 0, 0], ["Mo", "1b", "1/3", "2/3", 0.4687], ["Te", "1a", 0, 0, 0.6041], ["Te", "1b", "1/3", "2/3", 0.8643], ["Se", "1a", 0, 0, 0.3513], ["Se", "1b", "1/3", "2/3", 0.1178]], "relaxed_in": "r²SCAN+rVV10", "starting_structure": "a calculated one from the Alexandria database"}, "values": {"conductivity_W_per_m_K": 22, "conductivity_by_axis_W_per_m_K": {"a": 33, "b": 33, "c": 1.6}, "isotopically_pure_conductivity_W_per_m_K": 24, "conductivity_in_100_nm_grains_W_per_m_K": 9.9, "conductivity_by_axis_within_one_100_nm_grain_W_per_m_K": {"a": 15, "b": 15, "c": 0.41}, "frequency_below_which_heat_is_carried_in_100_nm_grains_cm-1": {"50%": 70, "90%": 116}, "percent_of_heat_by_the_lowest_three_branches_in_100_nm_grains": 48, "lattice_thermal_diffusivity_mm2_per_s": 13, "isochoric_heat_capacity_MJ_per_m3_K": 1.68, "heat_carriers": {"median_free_path_nm": 120, "median_speed_km_per_s": 2.3, "median_lifetime_ps": 42, "percent_of_heat_capacity_that_carries_half_the_heat": 2.9}, "heat_carriers_along_the_best_direction": {"median_speed_km_per_s": 2.1, "median_lifetime_ps": 40, "percent_of_heat_capacity_that_carries_half_the_heat": 1.9}, "heat_carriers_along_the_worst_direction": {"median_speed_km_per_s": 1.3, "median_lifetime_ps": 180, "percent_of_heat_capacity_that_carries_half_the_heat": 0.05}, "frequency_below_which_heat_is_carried_cm-1": {"50%": 55, "90%": 101}, "percent_of_heat_by_frequency_cm-1": {"0 to 20": 7, "20 to 40": 22, "40 to 60": 28, "60 to 80": 19, "80 to 100": 14, "100 to 120": 6, "over 120": 5}, "percent_of_heat_by_branch": {"1": 14, "2": 16, "3": 20, "4": 13, "5": 19, "6": 14, "7 to 18": 4}, "modes_that_carry_the_most_heat": [{"branch": 3, "at": "q = (1/21, 0, 0)", "equivalent_wavevectors": 6, "frequency_cm-1": 24, "speed_km_per_s": 4.3, "lifetime_ps": 180, "percent_of_heat": 2.6}, {"branch": 3, "at": "q = (1/21, 0, 1/5)", "equivalent_wavevectors": 6, "frequency_cm-1": 25, "speed_km_per_s": 4.1, "lifetime_ps": 140, "percent_of_heat": 1.6}, {"branch": 3, "at": "q = (0, 1/21, 1/5)", "equivalent_wavevectors": 6, "frequency_cm-1": 25, "speed_km_per_s": 4.1, "lifetime_ps": 130, "percent_of_heat": 1.5}, {"branch": 5, "at": "q = (1/21, 1/21, 1/5)", "equivalent_wavevectors": 12, "frequency_cm-1": 41, "speed_km_per_s": 3.8, "lifetime_ps": 92, "percent_of_heat": 1.4}, {"branch": 2, "at": "q = (1/21, 0, 0)", "equivalent_wavevectors": 6, "frequency_cm-1": 15, "speed_km_per_s": 2.7, "lifetime_ps": 230, "percent_of_heat": 1.3}, {"branch": 5, "at": "q = (1/21, 1/21, 2/5)", "equivalent_wavevectors": 12, "frequency_cm-1": 42, "speed_km_per_s": 3.5, "lifetime_ps": 81, "percent_of_heat": 1.0}, {"branch": 5, "at": "q = (1/21, 1/21, 0)", "equivalent_wavevectors": 6, "frequency_cm-1": 40, "speed_km_per_s": 3.9, "lifetime_ps": 89, "percent_of_heat": 0.8}, {"branch": 6, "at": "q = (1/21, 1/21, 2/5)", "equivalent_wavevectors": 12, "frequency_cm-1": 46, "speed_km_per_s": 3.9, "lifetime_ps": 54, "percent_of_heat": 0.8}], "heat_capacity_weighted_anharmonic_linewidth_percent_of_frequency": 0.32, "cubic_forces_at_classical_thermal_displacements_percent_of_harmonic": 13, "four_phonon_percent_of_heat_carrying_phonons_scattering": 2, "tunnelling_percent_of_conductivity": 0}, "ground_state": {"method": "r²SCAN+rVV10", "program": "dft", "energy_above_hull_meV_per_atom": 52, "magnetic_order": "none"}, "notes_on_the_results": {"notes": ["The conductivity would be 3% higher without four-phonon scattering, and 15% lower in the relaxation-time approximation.", "Our own correction for the longest sound waves, which phono3py's mesh samples poorly, gives 5% of the conductivity.", "By the fitted force constants, the lowest optical mode at Γ is 23 cm⁻¹, moving the atoms mostly perpendicular to c, with 38% of its kinetic energy on Te (24% on Te1 and 14% on Te2), 23% on Se (15% on Se1), 21% on W and 18% on Mo; and the lowest mode of the waves that double the cell, at A, is 14 cm⁻¹, moving the atoms mostly perpendicular to c, with 38% of its kinetic energy on W, 35% on Te (27% on Te2) and 21% on Se (16% on Se2). Under 40 cm⁻¹ the fit can be off by tens of cm⁻¹, and can hide a weak instability. A mode can be low because its atoms are heavy, so these shares needn't show which atom is held most loosely.", "A separate calculation of its harmonic spectrum, by frozen waves, found no imaginary mode at its own wavevectors.", "The remaining notes are on the crystal's structure and ground state.", "Another structure of this formula, one from the Materials Project in space group P-3m1, lies 18 meV per atom below the crystal."]}, "run_times": {"this_property": ["Drawing of randomly displaced supercells: 1 s on 4 vCPUs (AMD EPYC).", "r²SCAN+rVV10 single point, 142 runs: from 6 s (30 atoms, 12 k-points) to 44 s (24 atoms, 20 k-points) on 16 vCPUs, summing to 36 min.", "r²SCAN+rVV10 single point, 48 runs (18 atoms): from 15 s (18 k-points) to 43 s (20 k-points) on 4 vCPUs (Intel Xeon), summing to 23 min.", "r²SCAN DFPT permittivity and Born charges with their ground state (6 atoms, 225 k-points, further k-points of its own for the field's response): 26 s on 16 vCPUs (Intel Xeon).", "phono3py and FourPhonon, phonon Boltzmann transport with three-phonon scattering and randomly sampled four-phonon processes, after a fit of force constants to given forces (6 atoms, 2,205 three-phonon q-points): 4.8 min on 16 vCPUs (AMD EPYC).", "Together these used 13 vCPU-hours."]}}